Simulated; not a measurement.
{"formula": "KTl2AsBr6", "space_group": "R-3", "property": "spin–orbit splittings at the band edges", "method": {"name": "r²SCAN with spin–orbit coupling", "program": "dft", "known_error": "In our tests on 11 semiconductors with no atom heavier than tellurium, r²SCAN's split-off energies were typically 5% under the measured ones (in Carrier and Wei, arXiv:cond-mat/0403409), while its gaps are usually too narrow, and its spin splittings have had only one test against measurement (Sakano et al., arXiv:1205.3005)."}, "notes": ["The bands, and so the gap, were made self-consistent with spin–orbit coupling, with no atom moved.", "The crystal has an inversion, which with time reversal keeps every level twofold, so no band's spins are split.", "Coordinates of k are in the reciprocal axes of the conventional cell.", "The remaining notes are on the crystal's structure and ground state.", "Without spin–orbit coupling, the gap in r²SCAN+rVV10 of a halide of Tl or Pb is typically about 10% too narrow.", "With spin–orbit coupling a gap in r²SCAN+rVV10 is usually too narrow, so it needn't be nearer the real one than the gap without."], "structure": {"cell": {"a": 8.239, "c": 17.411}, "sites": [["K", "3a", 0, 0, 0], ["Tl", "6c", 0, 0, 0.2655], ["As", "3b", 0, 0, 0.5], ["Br", "18f", 0.0427, 0.2818, 0.5874]], "relaxed_in": "r²SCAN+rVV10", "starting_structure": "a calculated one from the Alexandria database"}, "values": {"r²SCAN_gap_without_the_coupling_eV": 3.15, "r²SCAN_gap_with_the_coupling_eV": 3.04, "valence_top_at": "zone-boundary point k = (0, 0, 1.5)", "conduction_bottom_at": "zone-boundary point k = (0.5, 0, 0.5)", "valence_spin_splitting_meV": 0, "valence_spin_splitting_coefficient_α_eV_Å": 0, "conduction_spin_splitting_meV": 0, "conduction_spin_splitting_coefficient_α_eV_Å": 0}, "ground_state": {"method": "r²SCAN+rVV10", "program": "dft", "energy_above_hull_meV_per_atom": 46, "magnetic_order": "none"}, "notes_on_the_results": {"notes": ["Without the coupling, neither edge is a threefold level that lies clear of the other bands, so no split-off energy is given.", "The remaining notes are on the crystal's structure and ground state.", "The crystal's relaxation began in space group R3 with 10 atoms in the primitive cell, and ended within 0.03 Å of the higher symmetry of space group R-3."]}, "run_times": {"this_property": ["r²SCAN single point, 2 runs (10 atoms): 8 s (3×3×3 k-mesh) and 17 s (5×5×5 k-mesh) on 4 vCPUs (Intel Xeon).", "r²SCAN single point with band energies, 3 runs (10 atoms, 3×3×3 k-mesh): from 12 s (bands at 15 k-points) to 28 s (bands at 41 k-points) on 4 vCPUs (Intel Xeon), summing to 64 s.", "r²SCAN+SOC single point with band energies (10 atoms, 3×3×3 k-mesh, with a search for the band edges over many further k-points): 11 s on 16 vCPUs (Intel Xeon).", "Together these used 8.9 vCPU-minutes."]}}